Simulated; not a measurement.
{"formula": "C4H8Cl3MnN", "space_group": "Cmc2_1", "property": "infrared spectrum", "method": {"name": "r²SCAN+rVV10, from the harmonic vibrations at Γ and the Born charges, with those charges from Berry phases, and with the electronic permittivity in HSE06", "program": "dft", "known_error": "In our tests of r²SCAN on 200 measured infrared and Raman lines of 41 crystals, half of the frequencies were within 1.6% and nine in ten within 7%, soft ones worst, but no intensity was compared with a measurement; none of those tests was on a magnet."}, "notes": ["By symmetry, the optical modes are 21A2, seen in Raman spectra alone; and 29A1 + 20B1 + 29B2, seen in both Raman and infrared spectra.", "Only a few kinds of bond are examined in naming a mode's motion, so it may also stretch others.", "The lines are at their harmonic, transverse frequencies, and a negative one is imaginary. Stability away from Γ wasn't calculated. Intensities are areas, averaged over directions and for a mole of the formula as it's written. A relative one has the largest as 100, and is null where symmetry forbids the line. Brackets give the direction of the field that is absorbed. Only the main shares of the kinetic energy are given.", "Harmonic stretches of bonds to H lie several per cent above the real ones.", "The remaining notes are on the crystal's structure and ground state.", "Without a U, the gap in r²SCAN+rVV10 of a compound with moments on an open d shell can be several times too narrow.", "r²SCAN+rVV10 can choose the wrong magnetic order, or give one to a crystal that really has none."], "caution": "Some of these results are doubtful; see the notes after them.", "structure": {"cell": {"a": 7.175, "b": 17.257, "c": 6.404}, "sites": [["N", "4a", 0, 0.1222, -0.0084], ["H", "4a", 0, 0.2449, 0.4052], ["H", "4a", 0, 0.3175, 0.0511], ["H", "8b", 0.1232, 0.1039, 0.2892], ["H", "8b", 0.1139, 0.0912, 0.9432], ["H", "8b", 0.1237, 0.2065, 0.7907], ["Mn", "4a", 0, 0.4981, 0.8763], ["C", "4a", 0, 0.1321, 0.2258], ["C", "4a", 0, 0.2015, 0.8894], ["C", "4a", 0, 0.2178, 0.2527], ["C", "4a", 0, 0.2553, 0.0715], ["Cl", "4a", 0, 0.3841, 0.6212], ["Cl", "8b", 0.2398, 0.4479, 0.1317]], "relaxed_in": "r²SCAN+rVV10", "starting_structure": "a measured one from the Crystallography Open Database"}, "values": {"infrared_active_lines": 78, "strongest_line_cm-1": null, "as_calculated_for_the_unstable_structure": {"strongest_line_cm-1": 3380, "its_intensity_km_per_mol": 711, "total_intensity_km_per_mol": 2817, "highest_polar_longitudinal_frequency_cm-1": 3390, "lines": [{"frequency_cm-1": -84, "symmetry": "A2", "relative_intensity": null, "raman_active": true, "kinetic_energy": "H 40%, Cl 21%, N 19%"}, {"frequency_cm-1": -82, "symmetry": "B1 (∥ a)", "relative_intensity": 1, "raman_active": true, "kinetic_energy": "H 44%, N 21%, C 19%", "motion": "bends C₄H₈N groups"}, {"frequency_cm-1": 18, "symmetry": "A2", "relative_intensity": null, "raman_active": true, "kinetic_energy": "C 61%, H 23%", "motion": "turns C₄H₈N groups"}, {"frequency_cm-1": 50, "symmetry": "B1 (∥ a)", "relative_intensity": 0, "raman_active": true, "kinetic_energy": "C 63%, H 22%", "motion": "turns C₄H₈N groups"}, {"frequency_cm-1": 54, "symmetry": "A1 (∥ c)", "relative_intensity": 0, "raman_active": true, "kinetic_energy": "C 69%, H 20%", "motion": "turns C₄H₈N groups"}, {"frequency_cm-1": 54, "symmetry": "A2", "relative_intensity": null, "raman_active": true, "kinetic_energy": "Cl 72%"}, {"frequency_cm-1": 61, "symmetry": "B2 (∥ b)", "relative_intensity": 0, "raman_active": true, "kinetic_energy": "C 79%, H 19%", "motion": "turns C₄H₈N groups"}, {"frequency_cm-1": 80, "symmetry": "A1 (∥ c)", "relative_intensity": 0, "raman_active": true, "kinetic_energy": "Mn 73%"}, {"frequency_cm-1": 84, "symmetry": "B1 (∥ a)", "relative_intensity": 2, "raman_active": true, "kinetic_energy": "Cl 81%"}, {"frequency_cm-1": 88, "symmetry": "B2 (∥ b)", "relative_intensity": 1, "raman_active": true, "kinetic_energy": "C 38%, N 26%, Cl 18%", "motion": "shifts C₄H₈N groups"}, {"frequency_cm-1": 90, "symmetry": "A1 (∥ c)", "relative_intensity": 0, "raman_active": true, "kinetic_energy": "C 57%, N 21%", "motion": "shifts C₄H₈N groups"}, {"frequency_cm-1": 90, "symmetry": "A2", "relative_intensity": null, "raman_active": true, "kinetic_energy": "C 64%, H 26%", "motion": "turns C₄H₈N groups"}, {"frequency_cm-1": 101, "symmetry": "A2", "relative_intensity": null, "raman_active": true, "kinetic_energy": "C 39%, N 34%, H 18%", "motion": "shifts C₄H₈N groups"}, {"frequency_cm-1": 103, "symmetry": "B2 (∥ b)", "relative_intensity": 2, "raman_active": true, "kinetic_energy": "C 48%, Cl 18%", "motion": "shifts C₄H₈N groups"}, {"frequency_cm-1": 105, "symmetry": "A2", "relative_intensity": null, "raman_active": true, "kinetic_energy": "Mn 80%, Cl 19%"}, {"frequency_cm-1": 108, "symmetry": "A1 (∥ c)", "relative_intensity": 2, "raman_active": true, "kinetic_energy": "Cl 43%, Mn 22%, C 21%"}, {"frequency_cm-1": 115, "symmetry": "B1 (∥ a)", "relative_intensity": 0, "raman_active": true, "kinetic_energy": "C 53%, H 33%"}, {"frequency_cm-1": 119, "symmetry": "B1 (∥ a)", "relative_intensity": 5, "raman_active": true, "kinetic_energy": "C 43%, Cl 22%, H 18%"}, {"frequency_cm-1": 123, "symmetry": "B2 (∥ b)", "relative_intensity": 0, "raman_active": true, "kinetic_energy": "Cl 82%"}, {"frequency_cm-1": 124, "symmetry": "A1 (∥ c)", "relative_intensity": 0, "raman_active": true, "kinetic_energy": "Cl 55%, C 18%"}, {"frequency_cm-1": 131, "symmetry": "A2", "relative_intensity": null, "raman_active": true, "kinetic_energy": "Cl 80%"}, {"frequency_cm-1": 138, "symmetry": "B1 (∥ a)", "relative_intensity": 3, "raman_active": true, "kinetic_energy": "Cl 93%"}, {"frequency_cm-1": 141, "symmetry": "B2 (∥ b)", "relative_intensity": 2, "raman_active": true, "kinetic_energy": "Cl 81%, Mn 19%"}, {"frequency_cm-1": 154, "symmetry": "A1 (∥ c)", "relative_intensity": 16, "raman_active": true, "kinetic_energy": "Cl 72%, Mn 27%", "motion": "stretches Mn–Cl"}, {"frequency_cm-1": 158, "symmetry": "B1 (∥ a)", "relative_intensity": 0, "raman_active": true, "kinetic_energy": "Cl 66%, Mn 22%"}, {"frequency_cm-1": 172, "symmetry": "B2 (∥ b)", "relative_intensity": 0, "raman_active": true, "kinetic_energy": "Mn 62%, Cl 37%"}, {"frequency_cm-1": 183, "symmetry": "A1 (∥ c)", "relative_intensity": 3, "raman_active": true, "kinetic_energy": "Cl 97%", "motion": "stretches Mn–Cl"}, {"frequency_cm-1": 188, "symmetry": "A1 (∥ c)", "relative_intensity": 31, "raman_active": true, "kinetic_energy": "Cl 64%, Mn 30%", "motion": "stretches Mn–Cl"}, {"frequency_cm-1": 191, "symmetry": "A2", "relative_intensity": null, "raman_active": true, "kinetic_energy": "Cl 96%", "motion": "stretches Mn–Cl"}, {"frequency_cm-1": 201, "symmetry": "A2", "relative_intensity": null, "raman_active": true, "kinetic_energy": "Cl 81%, Mn 18%", "motion": "stretches Mn–Cl"}, {"frequency_cm-1": 221, "symmetry": "B2 (∥ b)", "relative_intensity": 6, "raman_active": true, "kinetic_energy": "Cl 84%", "motion": "stretches Mn–Cl"}, {"frequency_cm-1": 225, "symmetry": "B2 (∥ b)", "relative_intensity": 11, "raman_active": true, "kinetic_energy": "Cl 70%, Mn 28%", "motion": "stretches Mn–Cl"}, {"frequency_cm-1": 238, "symmetry": "B1 (∥ a)", "relative_intensity": 20, "raman_active": true, "kinetic_energy": "Cl 54%, Mn 45%", "motion": "stretches Mn–Cl"}, {"frequency_cm-1": 261, "symmetry": "A1 (∥ c)", "relative_intensity": 0, "raman_active": true, "kinetic_energy": "Cl 100%", "motion": "stretches Mn–Cl"}, {"frequency_cm-1": 274, "symmetry": "B2 (∥ b)", "relative_intensity": 1, "raman_active": true, "kinetic_energy": "Cl 63%, Mn 37%", "motion": "stretches Mn–Cl"}, {"frequency_cm-1": 379, "symmetry": "B1 (∥ a)", "relative_intensity": 0, "raman_active": true, "kinetic_energy": "C 55%, H 45%", "motion": "bends C₄H₈N groups"}, {"frequency_cm-1": 384, "symmetry": "A2", "relative_intensity": null, "raman_active": true, "kinetic_energy": "C 56%, H 44%", "motion": "bends C₄H₈N groups"}, {"frequency_cm-1": 667, "symmetry": "B1 (∥ a)", "relative_intensity": 17, "raman_active": true, "kinetic_energy": "H 93%", "motion": "bends C₄H₈N groups"}, {"frequency_cm-1": 680, "symmetry": "A2", "relative_intensity": null, "raman_active": true, "kinetic_energy": "H 93%", "motion": "bends C₄H₈N groups"}, {"frequency_cm-1": 725, "symmetry": "A1 (∥ c)", "relative_intensity": 1, "raman_active": true, "kinetic_energy": "C 63%, N 26%", "motion": "bends C₄H₈N groups"}, {"frequency_cm-1": 725, "symmetry": "B2 (∥ b)", "relative_intensity": 0, "raman_active": true, "kinetic_energy": "C 63%, N 26%", "motion": "bends C₄H₈N groups"}, {"frequency_cm-1": 798, "symmetry": "B2 (∥ b)", "relative_intensity": 0, "raman_active": true, "kinetic_energy": "C 72%, N 18%", "motion": "bends C₄H₈N groups"}, {"frequency_cm-1": 798, "symmetry": "A1 (∥ c)", "relative_intensity": 0, "raman_active": true, "kinetic_energy": "C 72%, N 18%", "motion": "bends C₄H₈N groups"}, {"frequency_cm-1": 809, "symmetry": "A2", "relative_intensity": null, "raman_active": true, "kinetic_energy": "H 85%", "motion": "bends C₄H₈N groups"}, {"frequency_cm-1": 811, "symmetry": "B1 (∥ a)", "relative_intensity": 0, "raman_active": true, "kinetic_energy": "H 85%", "motion": "bends C₄H₈N groups"}, {"frequency_cm-1": 889, "symmetry": "A1 (∥ c)", "relative_intensity": 0, "raman_active": true, "kinetic_energy": "C 42%, N 40%, H 18%", "motion": "stretches C–N symmetrically"}, {"frequency_cm-1": 890, "symmetry": "B2 (∥ b)", "relative_intensity": 1, "raman_active": true, "kinetic_energy": "C 42%, N 40%, H 18%", "motion": "stretches C–N symmetrically"}, {"frequency_cm-1": 921, "symmetry": "A1 (∥ c)", "relative_intensity": 3, "raman_active": true, "kinetic_energy": "C 56%, H 37%"}, {"frequency_cm-1": 924, "symmetry": "B2 (∥ b)", "relative_intensity": 0, "raman_active": true, "kinetic_energy": "C 56%, H 37%"}, {"frequency_cm-1": 952, "symmetry": "A2", "relative_intensity": null, "raman_active": true, "kinetic_energy": "H 87%", "motion": "bends C₄H₈N groups"}, {"frequency_cm-1": 960, "symmetry": "B1 (∥ a)", "relative_intensity": 0, "raman_active": true, "kinetic_energy": "H 87%", "motion": "bends C₄H₈N groups"}, {"frequency_cm-1": 984, "symmetry": "B1 (∥ a)", "relative_intensity": 0, "raman_active": true, "kinetic_energy": "H 63%, C 37%", "motion": "bends C₄H₈N groups"}, {"frequency_cm-1": 987, "symmetry": "A2", "relative_intensity": null, "raman_active": true, "kinetic_energy": "H 63%, C 37%", "motion": "bends C₄H₈N groups"}, {"frequency_cm-1": 1004, "symmetry": "B2 (∥ b)", "relative_intensity": 0, "raman_active": true, "kinetic_energy": "C 68%, H 31%", "motion": "stretches C–C"}, {"frequency_cm-1": 1005, "symmetry": "A1 (∥ c)", "relative_intensity": 0, "raman_active": true, "kinetic_energy": "C 68%, H 31%", "motion": "stretches C–C"}, {"frequency_cm-1": 1027, "symmetry": "A1 (∥ c)", "relative_intensity": 4, "raman_active": true, "kinetic_energy": "C 54%, H 24%, N 22%"}, {"frequency_cm-1": 1028, "symmetry": "B2 (∥ b)", "relative_intensity": 4, "raman_active": true, "kinetic_energy": "C 54%, H 24%, N 22%"}, {"frequency_cm-1": 1058, "symmetry": "A2", "relative_intensity": null, "raman_active": true, "kinetic_energy": "H 58%, C 35%", "motion": "bends C₄H₈N groups"}, {"frequency_cm-1": 1058, "symmetry": "B1 (∥ a)", "relative_intensity": 3, "raman_active": true, "kinetic_energy": "H 58%, C 35%", "motion": "bends C₄H₈N groups"}, {"frequency_cm-1": 1117, "symmetry": "A1 (∥ c)", "relative_intensity": 0, "raman_active": true, "kinetic_energy": "H 91%", "motion": "bends C₄H₈N groups"}, {"frequency_cm-1": 1117, "symmetry": "B2 (∥ b)", "relative_intensity": 0, "raman_active": true, "kinetic_energy": "H 91%", "motion": "bends C₄H₈N groups"}, {"frequency_cm-1": 1175, "symmetry": "B1 (∥ a)", "relative_intensity": 0, "raman_active": true, "kinetic_energy": "H 92%", "motion": "bends C₄H₈N groups"}, {"frequency_cm-1": 1178, "symmetry": "A2", "relative_intensity": null, "raman_active": true, "kinetic_energy": "H 92%", "motion": "bends C₄H₈N groups"}, {"frequency_cm-1": 1263, "symmetry": "B1 (∥ a)", "relative_intensity": 0, "raman_active": true, "kinetic_energy": "H 84%", "motion": "bends C₄H₈N groups"}, {"frequency_cm-1": 1264, "symmetry": "A2", "relative_intensity": null, "raman_active": true, "kinetic_energy": "H 84%", "motion": "bends C₄H₈N groups"}, {"frequency_cm-1": 1291, "symmetry": "A1 (∥ c)", "relative_intensity": 15, "raman_active": true, "kinetic_energy": "H 85%", "motion": "bends C₄H₈N groups"}, {"frequency_cm-1": 1305, "symmetry": "B2 (∥ b)", "relative_intensity": 0, "raman_active": true, "kinetic_energy": "H 85%", "motion": "bends C₄H₈N groups"}, {"frequency_cm-1": 1320, "symmetry": "B1 (∥ a)", "relative_intensity": 0, "raman_active": true, "kinetic_energy": "H 92%", "motion": "bends C₄H₈N groups"}, {"frequency_cm-1": 1322, "symmetry": "A2", "relative_intensity": null, "raman_active": true, "kinetic_energy": "H 92%", "motion": "bends C₄H₈N groups"}, {"frequency_cm-1": 1327, "symmetry": "A1 (∥ c)", "relative_intensity": 3, "raman_active": true, "kinetic_energy": "H 72%, C 24%", "motion": "bends C₄H₈N groups"}, {"frequency_cm-1": 1328, "symmetry": "B2 (∥ b)", "relative_intensity": 0, "raman_active": true, "kinetic_energy": "H 72%, C 24%", "motion": "bends C₄H₈N groups"}, {"frequency_cm-1": 1367, "symmetry": "A1 (∥ c)", "relative_intensity": 0, "raman_active": true, "kinetic_energy": "H 62%, C 36%", "motion": "bends C₄H₈N groups"}, {"frequency_cm-1": 1371, "symmetry": "B2 (∥ b)", "relative_intensity": 0, "raman_active": true, "kinetic_energy": "H 62%, C 36%", "motion": "bends C₄H₈N groups"}, {"frequency_cm-1": 1397, "symmetry": "A1 (∥ c)", "relative_intensity": 18, "raman_active": true, "kinetic_energy": "H 54%, C 36%", "motion": "bends C₄H₈N groups"}, {"frequency_cm-1": 1400, "symmetry": "B2 (∥ b)", "relative_intensity": 2, "raman_active": true, "kinetic_energy": "H 55%, C 34%", "motion": "bends C₄H₈N groups"}, {"frequency_cm-1": 1470, "symmetry": "A1 (∥ c)", "relative_intensity": 6, "raman_active": true, "kinetic_energy": "H 93%", "motion": "bends C₄H₈N groups"}, {"frequency_cm-1": 1471, "symmetry": "B2 (∥ b)", "relative_intensity": 1, "raman_active": true, "kinetic_energy": "H 93%", "motion": "bends C₄H₈N groups"}, {"frequency_cm-1": 1487, "symmetry": "A1 (∥ c)", "relative_intensity": 0, "raman_active": true, "kinetic_energy": "H 93%", "motion": "bends C₄H₈N groups"}, {"frequency_cm-1": 1491, "symmetry": "B2 (∥ b)", "relative_intensity": 0, "raman_active": true, "kinetic_energy": "H 93%", "motion": "bends C₄H₈N groups"}, {"frequency_cm-1": 1619, "symmetry": "B2 (∥ b)", "relative_intensity": 7, "raman_active": true, "kinetic_energy": "H 94%", "motion": "bends C₄H₈N groups"}, {"frequency_cm-1": 1620, "symmetry": "A1 (∥ c)", "relative_intensity": 7, "raman_active": true, "kinetic_energy": "H 94%", "motion": "bends C₄H₈N groups"}, {"frequency_cm-1": 1672, "symmetry": "A1 (∥ c)", "relative_intensity": 0, "raman_active": true, "kinetic_energy": "C 92%", "motion": "stretches C–C"}, {"frequency_cm-1": 1673, "symmetry": "B2 (∥ b)", "relative_intensity": 0, "raman_active": true, "kinetic_energy": "C 91%", "motion": "stretches C–C"}, {"frequency_cm-1": 3038, "symmetry": "A1 (∥ c)", "relative_intensity": 0, "raman_active": true, "kinetic_energy": "H 95%", "motion": "stretches C–H symmetrically"}, {"frequency_cm-1": 3038, "symmetry": "B2 (∥ b)", "relative_intensity": 0, "raman_active": true, "kinetic_energy": "H 95%", "motion": "stretches C–H symmetrically"}, {"frequency_cm-1": 3085, "symmetry": "A1 (∥ c)", "relative_intensity": 1, "raman_active": true, "kinetic_energy": "H 95%", "motion": "stretches C–H symmetrically"}, {"frequency_cm-1": 3085, "symmetry": "B2 (∥ b)", "relative_intensity": 0, "raman_active": true, "kinetic_energy": "H 95%", "motion": "stretches C–H symmetrically"}, {"frequency_cm-1": 3085, "symmetry": "A2", "relative_intensity": null, "raman_active": true, "kinetic_energy": "H 90%", "motion": "stretches C–H antisymmetrically"}, {"frequency_cm-1": 3086, "symmetry": "B1 (∥ a)", "relative_intensity": 0, "raman_active": true, "kinetic_energy": "H 90%", "motion": "stretches C–H antisymmetrically"}, {"frequency_cm-1": 3135, "symmetry": "B1 (∥ a)", "relative_intensity": 2, "raman_active": true, "kinetic_energy": "H 90%", "motion": "stretches C–H antisymmetrically"}, {"frequency_cm-1": 3135, "symmetry": "A2", "relative_intensity": null, "raman_active": true, "kinetic_energy": "H 90%", "motion": "stretches C–H antisymmetrically"}, {"frequency_cm-1": 3193, "symmetry": "A1 (∥ c)", "relative_intensity": 0, "raman_active": true, "kinetic_energy": "H 92%", "motion": "stretches C–H"}, {"frequency_cm-1": 3193, "symmetry": "B2 (∥ b)", "relative_intensity": 0, "raman_active": true, "kinetic_energy": "H 92%", "motion": "stretches C–H"}, {"frequency_cm-1": 3227, "symmetry": "B2 (∥ b)", "relative_intensity": 3, "raman_active": true, "kinetic_energy": "H 91%", "motion": "stretches C–H"}, {"frequency_cm-1": 3228, "symmetry": "A1 (∥ c)", "relative_intensity": 0, "raman_active": true, "kinetic_energy": "H 91%", "motion": "stretches C–H"}, {"frequency_cm-1": 3347, "symmetry": "B2 (∥ b)", "relative_intensity": 45, "raman_active": true, "kinetic_energy": "H 95%", "motion": "stretches N–H symmetrically"}, {"frequency_cm-1": 3350, "symmetry": "A1 (∥ c)", "relative_intensity": 35, "raman_active": true, "kinetic_energy": "H 95%", "motion": "stretches N–H symmetrically"}, {"frequency_cm-1": 3375, "symmetry": "A2", "relative_intensity": null, "raman_active": true, "kinetic_energy": "H 91%", "motion": "stretches N–H antisymmetrically"}, {"frequency_cm-1": 3380, "symmetry": "B1 (∥ a)", "relative_intensity": 100, "raman_active": true, "kinetic_energy": "H 91%", "motion": "stretches N–H antisymmetrically"}]}}, "ground_state": {"method": "r²SCAN+rVV10", "program": "dft", "energy_above_hull_meV_per_atom": 133, "magnetic_order": "antiferromagnetic"}, "notes_on_the_results": {"notes": ["Those differ slightly, which adds to the error of any difference between the runs, and can by itself fail a check.", "The field's k-mesh was a little too coarse. So HSE06's response is corrected by half of the change that PBEsol+U shows from that mesh to a converged one, since HSE06's electronic permittivity changed by about that share in our tests. Uncorrected, the mean electronic permittivity is 2.76. In our tests HSE06's electronic permittivity was 5% below the measured one in MnO, and 7 to 25% below PBEsol+U's in four oxides.", "No line or strength counts as a value, since the structure is unstable.", "The Born charges, as means over directions and each element's atoms, are −0.59 for N, 0.20 for H, 2.21 for Mn, 0.08 for C and −1.18 for Cl. A line's dipole needn't follow from the mean Born charges, since their principal values run from −0.02 to 0.84 for H, from 1.78 to 2.89 for Mn, from −0.33 to 0.55 for C and from −1.55 to −0.70 for Cl.", "An imaginary frequency means that in r²SCAN+rVV10 the crystal would distort along that vibration. Moving the atoms along the vibration at 84i cm⁻¹ would lower the space group to P2_1."]}, "run_times": {"this_property": ["r²SCAN+rVV10 finite-difference Γ-point phonons with their ground state (34 atoms, 24 k-points, spin-polarised): 16 min on 16 vCPUs (AMD EPYC).", "r²SCAN+rVV10 single point with Berry-phase polarisation, 61 runs (34 atoms, 4×4×4 k-mesh, spin-polarised): 12 to 29 s each on 16 vCPUs, summing to 21 min.", "HSE06 single point (34 atoms, 8 k-points, spin-polarised): 33 s on 16 vCPUs (AMD EPYC).", "HSE06 DFPT permittivity and Born charges with their ground state (34 atoms, 8 k-points, spin-polarised): 13 min on 32 vCPUs (AMD EPYC).", "PBEsol+U single point (34 atoms, 24 k-points, spin-polarised): 15 s on 4 vCPUs (AMD EPYC).", "PBEsol+U single point (34 atoms, 120 k-points, spin-polarised): 22 s on 16 vCPUs (AMD EPYC).", "PBEsol+U single point with band energies, 2 runs (34 atoms, 120 k-points, spin-polarised): 28 s (bands at 6 k-points) and 32 s (bands at 62 k-points) on 16 vCPUs (AMD EPYC).", "PBEsol+U DFPT permittivity and Born charges with their ground state (34 atoms, 8 k-points, spin-polarised): 53 s on 16 vCPUs (AMD EPYC).", "PBEsol+U DFPT permittivity and Born charges with their ground state (34 atoms, 24 k-points, further k-points of its own for the field's response, spin-polarised): 44 s on 16 vCPUs (Intel Xeon).", "Together these used 17 vCPU-hours."]}}